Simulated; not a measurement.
{"material": "PtTeSe on MoSSe", "family": "stacked monolayers of transition-metal dichalcogenides", "design": {"first": "MoSSe", "second": "PtTeSe"}, "what": "The band offsets of one monolayer on another. The barrier for an electron is the second sheet's conduction edge less the first's, and for a hole the first's valence edge less the second's. Where a sheet's two faces are of different elements, the one named last faces the other sheet. A polar sheet's free structure may be given either way up. No sheet's stability was tested. Structures are Cartesian, in Å.", "method": "Each free sheet is relaxed in r²SCAN+rVV10 within its structure type, after a rough relaxation in PBEsol. Its band edges against the vacuum are HSE06's, with r²SCAN's shift by spin–orbit coupling. A slightly strained common cell, relaxed in r²SCAN+rVV10, adds the dipole that joining makes. It stands for a twisted or incommensurate stack, on which the spacing and binding depend. The sheets' mixing of states and screening of each other are left out, as are excitons, and an alloy is one ordered cell. All is in VASP, without spin polarisation.", "check_against_measurements": {"summary": "Five measured barriers for electrons, all between dichalcogenides of Mo, W or Pt, were missed by 0.07 eV on average, and the difference between two that share a sheet by 0.13 eV, against 0.29 for predicting no change. Three are differences of excitons' energies that neglect their binding, so are probably too small (Baranowski 2017, Catanzaro 2023, Zhao 2024), one is converted from a valence offset (Li 2021, with Goryca 2019's gaps), and the only one from tunnelling spectra was missed by 0.26 eV (Zhang 2025). No polar sheet, no sheet of Zr, Hf or Pd, and no gap or binding energy was checked.", "properties": {"barrier for electrons": {"bar": "missed, with only five measured junctions and four independent changes, where it asks for six of each (their error in a change was 0.13 eV, against 0.29 for predicting none)", "least_change_taken_as_resolved": "0.3 eV"}}, "failed": {"barrier for holes": "an error in a change of 1.12 eV, against a bar of 0.35 and 1.07 for predicting no change, mostly through three doubtful measurements among nine"}}, "caution": "Some of these results are doubtful; see the notes after them.", "first": {"name": "MoSSe", "formula": "MoSeS", "structure_type": "trigonal prisms, like MoS₂", "edges_against_the_facing_vacuum_eV": {"r2SCAN": {"valence": -5.475, "conduction": -3.816}, "HSE06": {"valence": -5.696, "conduction": -3.662}, "HSE06_with_spin_orbit_shift": {"valence": -5.606, "conduction": -3.668}}, "edges_in_this_cell's_zone": ["K", "K"], "gap_eV": 1.938, "least_direct_gap_eV": 1.938, "vacuum_rise_from_far_to_facing_side_eV": -0.748, "before_relaxing": {"symbols": ["S", "Mo", "Se"], "cell": [[3.1571, 0.0, 0.0], [-1.57855, 2.734129, 0.0], [0.0, 0.0, 17.374148]], "positions": [[-0.0, 1.822753, 7.0], [0.0, 0.0, 8.576602], [-0.0, 1.822753, 10.374148]]}, "relaxed": {"symbols": ["S", "Mo", "Se"], "cell": [[3.239897, 0.0, 0.0], [-1.619949, 2.805833, 0.0], [0.0, 0.0, 17.215508]], "positions": [[-0.0, 1.870555, 7.0], [-0.0, 0.0, 8.522285], [-0.0, 1.870555, 10.215508]]}}, "second": {"name": "PtTeSe", "formula": "PtTeSe", "structure_type": "octahedra, like CdI₂", "edges_against_the_facing_vacuum_eV": {"r2SCAN": {"valence": -5.848, "conduction": -4.722}, "HSE06": {"valence": -5.997, "conduction": -4.565}, "HSE06_with_spin_orbit_shift": {"valence": -5.727, "conduction": -4.596}}, "edges_in_this_cell's_zone": ["Γ", "0.82 Å⁻¹ from Γ"], "gap_eV": 1.131, "least_direct_gap_eV": 1.656, "vacuum_rise_from_far_to_facing_side_eV": 0.883, "before_relaxing": {"symbols": ["Se", "Pt", "Te"], "cell": [[3.6608, 0.0, 0.0], [-1.8304, 3.170346, 0.0], [0.0, 0.0, 17.188142]], "positions": [[-0.0, 2.113564, 7.0], [0.0, 0.0, 8.444454], [1.8304, 1.056782, 10.188142]]}, "relaxed": {"symbols": ["Se", "Pt", "Te"], "cell": [[3.832608, 0.0, 0.0], [-1.916304, 3.319136, 0.0], [0.0, 0.0, 16.727501]], "positions": [[-0.0, 2.212757, 7.0], [-0.0, 0.0, 8.309944], [1.916304, 1.106379, 9.727501]]}}, "alignment": "type I, with both carriers lowest in PtTeSe", "barriers_from_first_into_second_eV": {"electron": -0.804, "hole": -0.003}, "stack": {"principal_strains": [[0.0123, 0.0123], [-0.0119, -0.0119]], "spacing_A": 3.461, "rigid_binding_meV_per_A2": 16.28, "rise_of_second_sheet_by_the_dipole_eV": 0.124, "before_relaxing": {"symbols": ["S", "Mo", "Se", "S", "Mo", "Se", "S", "Mo", "Se", "S", "Mo", "Se", "Se", "Pt", "Te", "Se", "Pt", "Te", "Se", "Pt", "Te"], "cell": [[6.559512, 0.0, 0.0], [-3.279756, 5.680704, 0.0], [0.0, 0.0, 23.219009]], "positions": [[0.0, 1.893568, 7.0], [0.0, 0.0, 8.522285], [0.0, 1.893568, 10.215508], [-1.639878, 4.733919, 7.0], [-1.639878, 2.840352, 8.522285], [-1.639878, 4.733919, 10.215508], [3.279756, 1.893568, 7.0], [3.279756, 0.0, 8.522285], [3.279756, 1.893568, 10.215508], [1.639878, 4.733919, 7.0], [1.639878, 2.840352, 8.522285], [1.639878, 4.733919, 10.215508], [1.403252, 2.063568, 13.491508], [0.31, 3.957136, 14.801452], [-0.783252, 2.063568, 16.219009], [4.683008, 0.17, 13.491508], [3.589756, 2.063568, 14.801452], [2.496504, 0.17, 16.219009], [-1.876504, 3.957136, 13.491508], [0.31, 0.17, 14.801452], [2.496504, 3.957135, 16.219009]]}, "relaxed": {"symbols": ["S", "Mo", "Se", "S", "Mo", "Se", "S", "Mo", "Se", "S", "Mo", "Se", "Se", "Pt", "Te", "Se", "Pt", "Te", "Se", "Pt", "Te"], "cell": [[6.559512, 0.0, 0.0], [-3.279756, 5.680704, 0.0], [0.0, 0.0, 23.425206]], "positions": [[-0.000891, 1.893653, 7.000614], [-0.001277, 0.000549, 8.508097], [-0.004413, 1.894087, 10.190798], [-1.64003, 4.734637, 7.0], [-1.64062, 2.841302, 8.509087], [-1.638177, 4.73947, 10.183513], [3.279704, 1.893803, 7.001038], [3.281121, 0.001012, 8.508374], [3.280531, 1.894393, 10.194082], [1.6397, 4.733303, 7.000351], [1.639209, 2.838415, 8.509225], [1.64042, 4.727712, 10.187799], [1.409597, 2.064989, 13.647526], [0.310437, 3.956341, 14.976517], [-0.781556, 2.06323, 16.424069], [4.681491, 0.177038, 13.649635], [3.590067, 2.062814, 14.982321], [2.495282, 0.167795, 16.425206], [-1.877868, 3.949266, 13.65379], [0.309975, 0.170222, 14.974911], [2.495835, 3.958733, 16.424722]]}}, "notes_on_the_results": {"warnings": ["One barrier is too near zero for this method to settle the type of alignment."]}, "run_times": ["r²SCAN+rVV10 relaxation of a free sheet in VASP, on 10×10 k-points (3 atoms): 259 s on 16 vCPUs (AMD EPYC).", "r²SCAN and HSE06 bands of a free sheet in VASP, on 18×18 k-points (3 atoms): 279 s on 16 vCPUs (Intel Xeon).", "r²SCAN bands of a free sheet with spin–orbit coupling in VASP, on 36×36 k-points (3 atoms): 435 s on 16 vCPUs (Intel Xeon).", "r²SCAN+rVV10 relaxation of a free sheet in VASP, on 8×8 k-points (3 atoms): 278 s on 16 vCPUs (AMD EPYC).", "r²SCAN and HSE06 bands of a free sheet in VASP, on 12×12 k-points (3 atoms): 87 s on 16 vCPUs (Intel Xeon).", "r²SCAN bands of a free sheet with spin–orbit coupling in VASP, on 24×24 k-points (3 atoms): 518 s on 16 vCPUs (AMD EPYC).", "r²SCAN+rVV10 search for the stack's spacing in VASP, on 4×4 k-points (21 atoms): 617 s on 16 vCPUs (Intel Xeon).", "r²SCAN+rVV10 relaxation of the stack in VASP, on 4×4 k-points (21 atoms): 685 s on 16 vCPUs (Intel Xeon).", "r²SCAN+rVV10 energy and dipole of the stack in VASP, on 4×4 k-points (21 atoms): 233 s on 16 vCPUs (AMD EPYC).", "r²SCAN+rVV10 energy and dipole of the stack's lower sheet in VASP, on 4×4 k-points (12 atoms): 236 s on 16 vCPUs (Intel Xeon).", "r²SCAN+rVV10 energy and dipole of the stack's upper sheet in VASP, on 4×4 k-points (9 atoms): 132 s on 16 vCPUs (Intel Xeon)."]}